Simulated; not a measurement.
{"formula": "ZrP2O7", "space_group": "Pnnm", "property": "Seebeck coefficient against doping and temperature", "of": {"carriers": "electrons"}, "method": {"name": "Boltzmann equation at a constant relaxation time, on HSE06's bands with spin–orbit coupling, as our own script fitted them to its levels and r²SCAN's", "program": "The DFT code and BoltzTraP2 26.3.1", "known_error": "In our only tests with gaps over 1 eV in r²SCAN, on three oxides and TiCoSb, whose gaps reach 2.2 eV, it fell short of all 14 measured coefficients, typically by a third. Our checks add no k-points between the lines that a note describes, so a value can occasionally be off by several times what they show, above all where many bands cross near an edge, as in a supercell."}, "notes": ["Each mass is that of one parabolic band with as many electrons and the same conductivity or Seebeck coefficient.", "The values without an axis are for grains of all orientations side by side.", "While one sign of carrier conducts, the coefficient depends on how the relaxation time changes with energy, and not on its length. The second set of values has scattering in proportion to the density of states, which in doped crystals missed measurements by more, nearly always falling short, and sometimes had the wrong sign.", "Doping only moves the Fermi level in the static crystal's bands, which is crude at 10²¹ per cm³. Phonon drag and polarons are left out, and whether the crystal can be so doped or so heated isn't calculated.", "The remaining notes are on the crystal's structure and ground state.", "A real form can lie above another if it is made at high pressure or temperature. DFT can also misrank two forms, as r²SCAN puts rutile above anatase, and hcp Co above bcc.", "The gap in r²SCAN is typically 20 to 30% too narrow, by our tests."], "caution": "The crystal's structure or ground state is in some doubt; see the notes after the results.", "values": {"net_doping_per_cm3": [1e+18, 1e+19, 1e+20, 1e+21], "seebeck_coefficient_microvolt_per_K": {"300 K": [-479, -284, -115, -59], "600 K": [-586, -389, -206, -107], "900 K": [-672, -474, -286, -145]}, "seebeck_coefficient_with_scattering_by_density_of_states_microvolt_per_K": {"300 K": [-428, -234, -72, 32], "600 K": [-514, -317, -130, 12], "900 K": [-575, -377, -184, -23]}, "seebeck_coefficient_by_axis_microvolt_per_K": {"a": {"300 K": [-477, -282, -112, -40], "600 K": [-574, -378, -192, -79], "900 K": [-650, -452, -262, -119]}, "b": {"300 K": [-478, -283, -112, -33], "600 K": [-574, -377, -191, -80], "900 K": [-650, -453, -263, -124]}, "c": {"300 K": [-482, -287, -119, -82], "600 K": [-603, -407, -228, -132], "900 K": [-699, -502, -313, -164]}}, "conductivity_over_relaxation_time_1e18_per_ohm_m_s": {"300 K": [0.03, 0.3, 2.8, 17], "600 K": [0.026, 0.25, 2.4, 16], "900 K": [0.02, 0.2, 1.9, 14]}, "conductivity_over_relaxation_time_by_axis_1e18_per_ohm_m_s": {"a": {"300 K": [0.022, 0.22, 2.0, 10], "600 K": [0.018, 0.18, 1.6, 9.0], "900 K": [0.013, 0.13, 1.2, 7.5]}, "b": {"300 K": [0.035, 0.35, 3.2, 15], "600 K": [0.029, 0.28, 2.6, 14], "900 K": [0.02, 0.2, 1.9, 12]}, "c": {"300 K": [0.033, 0.33, 3.1, 27], "600 K": [0.03, 0.3, 2.9, 25], "900 K": [0.026, 0.26, 2.5, 22]}}, "fermi_level_above_the_conduction_band_bottom_eV": {"300 K": [-0.08, -0.02, 0.08, 0.27], "600 K": [-0.22, -0.1, 0.04, 0.24], "900 K": [-0.4, -0.22, -0.03, 0.19]}, "conductivity_mass_in_electron_masses": {"300 K": [0.94, 0.95, 1.0, 1.6], "600 K": [1.1, 1.1, 1.2, 1.8], "900 K": [1.4, 1.4, 1.5, 2.1]}, "seebeck_mass_in_electron_masses": {"300 K": [0.9, 0.9, 0.92, 2.0], "600 K": [1.0, 1.0, 1.1, 2.0], "900 K": [1.3, 1.3, 1.4, 1.9]}, "highest_power_factor_over_relaxation_time_1e10_W_per_m_K2_s": {"300 K": 6.1, "600 K": 18, "900 K": 29}, "doping_at_that_power_factor_per_cm3": {"300 K": 1e+21, "600 K": 1e+21, "900 K": 1e+21}, "seebeck_coefficient_at_that_power_factor_microvolt_per_K": {"300 K": -59, "600 K": -107, "900 K": -145}, "with_a_coefficient_of_at_least_100_microvolt_per_K": {"highest_power_factor_over_relaxation_time_1e10_W_per_m_K2_s": {"300 K": 3.7}, "doping_at_that_power_factor_per_cm3": {"300 K": 7e+19}, "seebeck_coefficient_at_that_power_factor_microvolt_per_K": {"300 K": -139}}, "gap_of_these_bands_eV": 6.07}, "structure": {"cell": {"a": 6.797, "b": 8.482, "c": 5.442}, "sites": [["Zr", "2a", 0, 0, 0], ["P", "4g", 0.1889, 0.3932, 0], ["O", "2c", 0, 0.5, 0], ["O", "4g", 0.1189, 0.2242, 0], ["O", "8h", 0.198, 0.933, 0.2691]], "relaxed_in": "r²SCAN", "starting_structure": "a measured one from the Crystallography Open Database"}, "ground_state": {"method": "r²SCAN", "program": "dft", "energy_above_hull_meV_per_atom": 19, "magnetic_order": "none"}, "notes_on_the_results": {"notes": ["The bands are r²SCAN's, corrected by a fit to HSE06's own levels at 36 k-points. Near the edges the fit misses a point that is left out of it by about 2 meV, on average.", "The bands have a gap of 6.07 eV, against a gap of 4.90 eV in r²SCAN with spin–orbit coupling.", "Within 0.3 eV of their bottom, the conduction bands have minima at Γ (one valley) and at Γ (one valley, 0.24 eV higher).", "The sums count the calculated bands' states within 1.2 eV of the band edges, with BoltzTraP2's limit on the Fermi function's argument (fd._FD_XMAX) set to 60. For the second set, our script finds the mean squared velocity at each energy in bins of 0.005 meV, on up to eight randomly shifted k-meshes.", "BoltzTraP2 interpolated the bands from 244 k-points that symmetry leaves distinct, and misses further points near the edges by about 1 meV. The crystal's lattice planes lie up to 8.5 Å apart, so each k-point near a band edge was put on a line of 12 across the zone, at right angles to those planes. As a check, the sums were repeated with lines of half as many, and with a Fourier series that is smoother from one line to the next, each time with other random shifts. That changes the given tables of Seebeck coefficients and conductivities by 2% or less, with a coefficient's size taken as at least 86 μV/K and at most 500.", "The highest power factor is sought among the dopings of 10¹⁷ to 10²¹ per cm³ that give the coefficient the carriers' own sign, and leave the Fermi level within 0.5 eV of the gap. At 300, 600 and 900 K it is still rising at one of those limits. At 300 K its coefficient is under 100 μV/K in size, so the carriers' own conduction of heat would leave a poor thermoelectric.", "The remaining notes are on the crystal's structure and ground state.", "Its volume ends 6% larger than in the measured structure from which it began, which is beyond the usual error.", "The crystal lies 19 meV per atom above another structure of this formula, one built by analogy with a form of HfP₂O₇, in space group P2_1/c."]}, "run_times": {"this_property": ["r²SCAN+SOC single point with band energies, 4 runs (20 atoms, 36 k-points): from 10 s (bands at 4 k-points) to 44 s (bands at 75 k-points) on 16 vCPUs (AMD EPYC), summing to 88 s.", "Gaussian-process model of a hybrid's correction to the bands, 3 runs: 1 to 2 s each on 4 vCPUs (AMD EPYC), summing to 4 s.", "HSE06+SOC single point with band energies, 2 runs (20 atoms, 12 k-points, light settings): 1.8 min (bands at 12 k-points) and 1.8 min (bands at 18 k-points) on 16 vCPUs (AMD EPYC).", "r²SCAN+SOC single point with band energies, 2 runs (20 atoms, 36 k-points): 80 s (bands at 83 k-points) and 81 s (bands at 82 k-points) on 16 vCPUs (Intel Xeon).", "BoltzTraP2, band interpolation and Boltzmann transport, 3 runs (20 atoms, 16 bands): from 22 s to 28 s (both of those: 244 irreducible k-points) on 4 vCPUs (AMD EPYC), summing to 78 s.", "BoltzTraP2, band interpolation and search for valleys (20 atoms, 16 bands, 85 irreducible k-points): 2 s on 4 vCPUs (AMD EPYC).", "Together these used 2.1 vCPU-hours."]}}